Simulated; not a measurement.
{"formula": "K2UO4", "space_group": "I4/mmm", "property": "point defect", "of": {"defect": "interstitial U"}, "method": {"name": "HSE06 supercell at one k-point, with the atoms held where r²SCAN left them after a search in PBEsol, and corrected for its size", "program": "VASP 6.6.1, with our DFT code for the band gap and the permittivities, and pydefect 0.10.1 for the correction"}, "notes": ["Charges from +6 to 0 were calculated, in a supercell of 49 atoms whose images lie 9.5 Å apart. There, at one mean-value k-point, away from Γ, VASP relaxed 31 defect structures with PBEsol, and then, with r²SCAN, the best at each charge that the defect held. A relaxation stops, often at its first step in the second functional, once it is predicted to gain under 4 meV more in the first or 8 meV in the second, and that gain is counted. One that runs out of steps may have up to 50 meV left. The size correction (after Kumagai and Oba) uses a static permittivity of 6.1 to 14.8 by axis.", "Each charge's spin was chosen at a k-point that splits degenerate levels, and in PBEsol unless another came close there, so a higher one may be the true one. Only its likeliest places were calculated, so a lower one may have been missed. Only the nearest neighbours are listed, so longer bonds may be left out.", "The remaining notes are on the crystal's structure and ground state.", "Where empty 5f levels set the gap, that in r²SCAN can be far narrower than a hybrid functional's, and we haven't tested it against measurement.", "With spin–orbit coupling a gap in r²SCAN is usually too narrow, so it needn't be nearer the real one than the gap without."], "caution": "Some of these results are doubtful; see the notes after them.", "structure": {"cell": {"a": 4.34, "c": 13.2}, "sites": [["K", "4e", 0, 0, 0.3491], ["U", "2a", 0, 0, 0], ["O", "4c", 0, 0.5, 0], ["O", "4e", 0, 0, 0.146]], "relaxed_in": "r²SCAN", "starting_structure": "a measured one from the Crystallography Open Database"}, "values": {"host_band_gap_eV": 3.92, "stable_charges": [5, 4, 2, 0], "further_charges_may_be_stable": true, "transition_levels": [{"charges": "+5/+4", "above_valence_band_eV": 1.05, "below_conduction_band_eV": 2.86}, {"charges": "+4/+2", "above_valence_band_eV": 1.73, "below_conduction_band_eV": 2.19}, {"charges": "+2/0", "above_valence_band_eV": 2.3, "below_conduction_band_eV": 1.62}]}, "ground_state": {"method": "r²SCAN", "program": "our DFT code", "energy_above_hull_meV_per_atom": 0, "magnetic_order": "none"}, "notes_on_the_results": {"notes": ["VASP then ran HSE06 on seven of the defect's structures and on the perfect cell, with the atoms held. Those are the states that were stable in r²SCAN or might become so, with any other spin that lay lowest in PBEsol but that neither of the two could hold, and the hybrid hasn't tested any other charge. The valence-band top is the perfect cell's highest level, moved by r²SCAN's step from its k-point to the true top, and the gap of 3.9 eV is HSE06's by our DFT code. These values leave out spin–orbit coupling, which narrows the ground state's gap by 0.57 eV.", "As the Fermi level rises through the gap, the defect's charge goes from +5 to +4, then +2, then 0. (+5/+4) lies 1.05 eV above the valence-band top and 2.86 eV below the conduction-band bottom. (+4/+2) lies 1.73 eV above the valence-band top and 2.19 eV below the conduction-band bottom. It takes more than one electron at once (negative U), and there the charge +3 lies 0.28 eV higher. (+2/0) lies 2.30 eV above the valence-band top and 1.62 eV below the conduction-band bottom. It takes more than one electron at once (negative U), and there the charge +1 lies 0.36 eV higher. No negative state was found to be stable in the gap.", "Counting from the valence-band top, the study from r²SCAN's energies, in the same gap, has (+6/+5) at 0.11 eV; (+5/+4) at 1.07 eV; (+4/+3) at 1.78 eV; (+3/+2) at 1.81 eV; (+2/0) at 2.43 eV.", "At a charge of +4, with two unpaired electrons and 91% of the atoms' spin on one U, it has 5 O at 2.18 to 2.26 Å, and 2 K atoms have moved 0.9 Å away from it. At a charge of +5, with one unpaired electron and 89% of the atoms' spin on one U, it has 5 O at 2.09 to 2.18 Å, and 2 K atoms have moved 0.9 Å away from it. At a charge of +2, with two unpaired electrons and 91% of the atoms' spin on three U, it has 5 O at 2.15 to 2.25 Å, and 2 K atoms have moved 0.9 Å away from it. At a charge of 0, with six unpaired electrons and 89% of the atoms' spin on five U, it has 5 O at 2.16 to 2.31 Å, and 2 K atoms have moved 0.8 Å away from it.", "At a charge of +1, HSE06 leaves a force of 2.7 eV/Å, net of any in the perfect cell, on an atom of a localised state that misses being stable by 0.36 eV, so that state might gain up to some tenths of an eV by relaxing.", "Where U has a partly filled d or f shell, its levels are less sure, since its structures and spins come from semilocal functionals, and a hybrid too can misplace such a shell. Much of the conduction-band bottom lies on U, whose 5f levels r²SCAN misplaces, so the defect's levels are less sure than usual. No run was made at a negative charge, since the search stops where PBEsol shows no level of the defect's own for more electrons, so such a state isn't ruled out. At a charge of +5 the correction for the cell's size is 5.5 eV. It takes the charge as a point, and hasn't been tested here at so high a charge, so what rests on that state is less sure than usual.", "HSE06 often makes so wide a gap too narrow, by a few tenths of an eV or, in the widest, by over 2 eV, so levels may lie further from one edge or both than is given, and one just inside the true gap may be missed."], "on_the_method": {"known_error": "This sort of defect wasn't checked systematically, but donors' levels deeper than 0.1 eV were 0.3 eV from measured ones on average, and anion vacancies' 0.5 eV."}}, "run_times": {"this_property": ["Our DFT code, r²SCAN single point (7 atoms, 72 k-points): 5 s on 4 vCPUs (AMD EPYC).", "Our DFT code, HSE06 single point (7 atoms, 72 k-points): 16 s on 16 vCPUs (AMD EPYC).", "Our DFT code, r²SCAN single point with band energies (7 atoms, 147 k-points, bands at 4 k-points): 8 s on 4 vCPUs (AMD EPYC).", "Our DFT code, r²SCAN DFPT Γ-point phonons, permittivity and Born charges with their ground state (7 atoms, 147 k-points, 256-point k-mesh for the field's response in a reduced basis, 576-point k-mesh for the sum of the electric susceptibility): 1.9 min on 16 vCPUs (AMD EPYC).", "pydefect, finite-size charge corrections, 38 runs: 2 to 3 s each on 4 vCPUs, summing to 95 s.", "Its runs, timed or not, include those on the perfect crystal, and the semilocal search for the defect's structures."]}}